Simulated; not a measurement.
{"formula": "TeO2", "space_group": "P4_12_12", "property": "point defect", "of": {"defect": "Sn on Te's site"}, "method": {"name": "r²SCAN supercell at one k-point, searched from several starting structures in PBEsol, corrected for its size, and set against HSE06's band edges, with the energies of the states that are stable or nearly so from a larger supercell of 96 atoms", "program": "VASP 6.6.1, with our DFT code for the band edges and the permittivity, and pydefect 0.10.1 for the correction", "known_error": "This sort of defect wasn't checked systematically, but donors' levels deeper than 0.1 eV were 0.4 eV from measured ones on average, and anion vacancies' 0.6 eV; formation energies were 0.5 eV off for Schottky and Frenkel pairs, nearly all in halides, and a like calculation of neutral oxygen vacancies was 0.8 eV off; those tests had no larger supercell."}, "notes": ["Charges from 0 to −2 were calculated, in a supercell of 48 atoms whose images lie 9.7 Å apart. There, at one mean-value k-point, away from Γ, VASP relaxed nine defect structures with PBEsol, and then, with r²SCAN, the best at each charge that the defect held. A relaxation stops, often at its first step in the second functional, once it is predicted to gain under 4 meV more in the first or 8 meV in the second, and that gain is counted. One that runs out of steps may have up to 50 meV left. The size correction (after Kumagai and Oba) uses a static permittivity of 20 to 24 by axis.", "The remaining notes are on the crystal's structure and ground state.", "The gap in r²SCAN is typically 20 to 30% too narrow, by our tests."], "caution": "Some of these results are doubtful; see the notes after them.", "values": {"host_band_gap_eV": 4.16, "stable_charges": [0, -1, -2], "further_charges_may_be_stable": true, "transition_levels": [{"charges": "0/-1", "above_valence_band_eV": 2.26, "below_conduction_band_eV": 1.9}, {"charges": "-1/-2", "above_valence_band_eV": 2.34, "below_conduction_band_eV": 1.81}], "formation_energy_with_fermi_level_at_valence_band_top_eV": {"0": 2.27, "-1": 4.53, "-2": 6.88}, "formation_energy_with_fermi_level_in_mid_gap_eV": 2.27, "growth_for_these_energies": {"favours_the_defect": "most", "chemical_potentials_from_elements_at_0_K_eV": {"Sn": -2.64, "Te": 0.0}, "in_equilibrium_with": ["solid SnTe₃O₈ from the Materials Project"]}, "unpaired_electrons": {"0": 0, "-1": 1, "-2": 0}, "capture_of_a_carrier": {"charge_before": -1, "captures": "hole", "zero_phonon_line_eV": 2.26, "relaxation_energy_eV": 0.99, "mean_phonon_energy_meV": 49, "huang_rhys_factor": 20.1, "classical_barrier_to_nonradiative_capture_eV": 0.41, "emission_peak_if_radiative_eV": 1.27, "emission_width_at_300_K_eV": 0.61}}, "structure": {"cell": {"a": 4.845, "c": 7.704}, "sites": [["Te", "4a", 0.0299, 0.0299, 0], ["O", "8b", 0.1388, 0.262, 0.184]], "relaxed_in": "r²SCAN", "starting_structure": "a measured one from the Crystallography Open Database"}, "ground_state": {"method": "r²SCAN", "program": "our DFT code", "energy_above_hull_meV_per_atom": 0, "magnetic_order": "none"}, "notes_on_the_results": {"notes": ["Aligned by the mean electrostatic potential, HSE06's valence-band top lies 0.50 eV below r²SCAN's, and its conduction-band bottom 0.25 eV above r²SCAN's, whose gap is 3.41 eV with the supercell's settings. These values leave out spin–orbit coupling, which narrows the ground state's gap by 0.09 eV. Unless it is said below, a deep level stays put while those edges move, so its depth changes by that edge's shift.", "With r²SCAN, VASP also relaxed the states that are stable or nearly so in a larger supercell, of 96 atoms whose images lie 12.4 Å apart, and corrected them likewise. That changed their energies by −0.11 eV at 0, +0.04 eV at −1 and +0.04 eV at −2. The results include those changes, while the structures, the relaxation that follows a capture and any other state's energy are the first cell's. Counting from the valence-band top, the first cell alone gave (0/−1) at 2.11 eV; (−1/−2) at 2.35 eV. A still larger cell might move (0/−1) and the formation energy by up to as much again, either way.", "At a charge of −2, it has 4 O at 2.14 to 2.32 Å, where Te had 4 O at 1.88 to 2.13 Å. At a charge of −1, with one unpaired electron and 49% of the atoms' spin on one Sn, it has 4 O at 2.02 to 2.16 Å, where Te had 4 O at 1.88 to 2.13 Å. At a charge of 0, it has 4 O at 1.97 to 2.03 Å, where Te had 4 O at 1.88 to 2.13 Å.", "At a charge of −1 the defect can capture a hole from the valence-band top, which frees 2.26 eV. The atoms then move, by 4.2 amu^½ Å in mass-weighted distance, and give 0.99 eV to phonons, so the emission peaks at 1.27 eV. Of that relaxation, 0.31 eV is the correction for the cell's size, mostly for the ions' polarisation beyond it. The motion and its forces are only those within the cell. By the forces that set off that motion, the phonons' mean energy is 49 meV, and so the Huang–Rhys factor is 20. That makes the band 0.52 eV wide at half its height in the cold, and 0.61 eV at 300 K. The two states' parabolas cross 0.41 eV up, which is the classical barrier to capture without light. Any error in HSE06's gap passes into these energies. Stiff modes rule the phonons' mean energy, so the Huang–Rhys factor is a lower bound. The hole is taken from its band's edge, though by this method it first traps itself in this crystal, by 0.36 eV, which would lower the zero-phonon line by as much. In our tests in GaN, this method's emission peaks were 0.15 to 0.9 eV too low.", "No run was made at a positive charge, since the search stops where PBEsol shows no level of the defect's own for more holes, so such a state isn't ruled out.", "O₂ is taken as no richer than at 1000 K and 1 bar, and all else is at 0 K. With the Fermi level less than 0.72 eV below the conduction-band bottom its energy is below zero, so it would form until it had pushed the Fermi level back.", "The charge −1 is stable by only 0.04 eV, which is within this method's error, so it may not be stable at all. Only the nearest neighbours are listed, so longer bonds may be left out. HSE06 often makes so wide a gap too narrow, by a few tenths of an eV or, in the widest, by over 2 eV, so levels may lie further from one edge or both than is given, and one just inside the true gap may be missed. The edges' error also passes into the formation energies of charged states, and of those with a shallow or localised carrier.", "Another form of this crystal is 1 meV per atom lower, so this one may be unstable to a distortion that this supercell can't hold."]}, "run_times": {"this_property": ["Our DFT code, r²SCAN single point (12 atoms, 75 k-points): 4 s on 4 vCPUs (AMD EPYC).", "Our DFT code, HSE06 single point with band energies (12 atoms, 32 k-points, bands at 2 k-points): 31 s on 16 vCPUs (Intel Xeon).", "Our DFT code, r²SCAN single point with band energies (12 atoms, 108 k-points, bands at 4 k-points): 9 s on 4 vCPUs (Intel Xeon).", "Our DFT code, r²SCAN DFPT Γ-point phonons, permittivity and Born charges with their ground state (12 atoms, 75 k-points, 75-point k-mesh for the density and further k-points of its own for the field's response): 18 s on 16 vCPUs (AMD EPYC).", "pydefect, finite-size charge corrections, 9 runs: 2 to 3 s each on 4 vCPUs (AMD EPYC), summing to 19 s.", "Its runs, timed or not, include those on the perfect crystal, and any on an element, but not those behind its hull of competing phases."]}}